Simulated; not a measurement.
{"formula": "CuCoF5", "space_group": "C2/c", "property": "refractive index and optical absorption", "method": {"name": "r²SCAN+U by independent particles, moved to HSE06's gap, without excitons, local fields, phonons or spin–orbit coupling", "program": "dft", "known_error": "We have no test on magnets, and in our tests on 54 other crystals with direct gaps over 1.2 eV, it missed the refractive index measured below the gap by 3% on average."}, "notes": ["The onsets share the error of HSE06's gap. In our tests on 44 magnetic insulators of 3d metals, HSE06 missed the measured gap, mostly an edge of absorption, by 0.7 eV on average, and was usually too wide.", "Coordinates of k are in the reciprocal axes of the conventional cell.", "The remaining notes are on the crystal's structure and ground state.", "r²SCAN+U can choose the wrong magnetic order, or give one to a crystal that really has none."], "caution": "Some of these results are doubtful; see the notes after them.", "values": {"refractive_index_at_long_wavelengths": 1.65, "electronic_permittivity": 2.73, "refractive_index_at_589_nm": 1.69, "refractive_index_at_589_nm_by_polarisation": {"at 48° from c": 1.56, "at 25° from a": 1.67, "along b": 1.85}, "birefringence_at_long_wavelengths": 0.246, "birefringence_at_589_nm": 0.288, "abbe_number": 21, "onset_of_direct_absorption_at_1_per_μm_eV": 3.86, "onset_above_band_gap_eV": 0.09, "onset_of_direct_absorption_at_10_per_μm_eV": 4.57, "direct_absorption_at_589_nm_per_μm": 0, "efficiency_of_an_ideal_solar_cell_0.5_μm_thick_by_direct_absorption_percent": 0.2}, "structure": {"cell": {"a": 6.923, "b": 7.35, "c": 7.488, "beta": 113.04}, "sites": [["Cu", "4a", 0, 0, 0], ["Co", "4b", 0, 0.5, 0], ["F", "4e", 0, 0.4501, 0.25], ["F", "8f", 0.0264, 0.2516, 0.9691], ["F", "8f", 0.1964, 0.0324, 0.3855]], "relaxed_in": "r²SCAN+U (U = 2.3 eV on Co)", "starting_structure": "a guess, made by putting other elements into another crystal's structure, and relaxing or resizing it with learned potentials"}, "ground_state": {"method": "r²SCAN+U", "program": "dft", "energy_above_hull_meV_per_atom": 16, "magnetic_order": "antiferromagnetic"}, "notes_on_the_results": {"notes": ["Every transition is moved up by 2.14 eV, which makes the least direct gap 3.79 eV, as in HSE06. The band gap in HSE06 is 3.76 eV, and without phonons nothing is absorbed between the two.", "The transition across r²SCAN+U's least direct gap, at a point near k = (0, 0.42, 0), is forbidden or nearly so: its Kane energy 2|p|²/m is under 0.01 eV. No transition at that point up to 3.0 eV higher has a mean Kane energy of 1 eV.", "The polarisations' onsets lie close together: their spread, from where one reaches 1 per μm to where all do, is 0.02 eV.", "Up to 11 eV, the mean ε₂, smoothed, has peaks of 3.8 at 5.0 eV, 2.9 at 5.9 eV, 0.80 at 8.4 eV and 0.97 at 9.2 eV.", "The shift exceeds the gap that it corrects, so the strength of the absorption near the edge is uncertain. Where that absorption is strong, the index is uncertain too, even at long wavelengths. In a magnet one shift for all transitions is crude, and those within an ion's own shell, which colour many such crystals, are missing.", "The remaining notes are on the crystal's structure and ground state.", "The crystal has moments on Cu, which has no U, and in our tests on such compounds the gap in r²SCAN+U was typically a third of HSE06's."]}, "run_times": {"this_property": ["HSE06 single point with band energies (14 atoms, 45 k-points, bands at 7 k-points, spin-polarised): 62 s on 16 vCPUs (AMD EPYC).", "r²SCAN+U single point with independent-particle optics, 2 runs (14 atoms, 243 k-points, spin-polarised): 96 s (1 k-point for the optics, 30 empty bands) and 19 min (50 empty bands) on 16 vCPUs (AMD EPYC).", "Together these used 5.8 vCPU-hours."]}}